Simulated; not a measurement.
{"material": "YSn₃ on BeTe(110)", "family": "metallic compounds on III–V and II–VI semiconductors", "design": {"semiconductor": "BeTe", "face": "(110)", "contact": "YSn3"}, "name": "YSn₃ on BeTe(110)", "semiconductor": "BeTe", "semiconductor_face": "(110)", "contact": "YSn3", "contact_structure": "relaxed from COD 4343790", "contact_space_group": "Pm-3m", "spin": "none, so any magnetic order is left out", "terminating_element": null, "segregated_element": null, "method": "Periodic cells of alternating semiconductor and contact, each with two interfaces and its own orientation of the contact, which takes the strain. The learned potential PET-MAD chose each cell's endings and arrangement. Our DFT code then relaxed all but the semiconductor's middle in r²SCAN (PAW, 480 eV). A barrier joins r²SCAN's Fermi level to the bulk's HSE06 band edges through the electrostatic potential in that middle, with spin–orbit coupling in the valence edge. It and the interface energy are means of the cell's two interfaces. The interface energy is against the bulk semiconductor and the strained contact, whose strain energy is the learned potential's, at the chemical potentials given, which are in the middle of any range that is left free, and against the pure element for any added atoms. That with no reservoir has each cell at the potentials that favour it least, of those that the two crystals allow. A relaxation has settled once its forces are under 0.12 eV/Å and the next step promises under 0.03 eV, or once they are under 0.35 eV/Å and two steps have gained under 0.03 eV.", "check_against_measurements": {"summary": "This method failed its comparison with measurements on such contacts. Against 47 published barriers of cleanly laid contacts on III–V crystals, nearly all pure metals and two on an antimony-covered face, it was 0.30 eV off (root mean square), and 0.19 eV too low on average. The difference between two contacts on one crystal was 0.22 eV off, which is worse than the 0.17 eV of predicting none, though the difference between two semiconductors under one metal did beat that. These compounds, the ordered alloys and interface energies are unchecked. So these values are this method's, and aren't known to be a real contact's.", "properties": {}}, "notes": ["every interface is clean and at 0 K; the search lets the outer 3 to 4 Å of each crystal mix, which for a reactive metal can take up most or all of the contact, as that may be only 11 Å thick", "the search is short and can miss the lowest arrangement, and the barriers have no image lowering or band bending", "the k-mesh is shifted to leave out the zone's centre, so states at a band's very edge aren't sampled; a negative barrier means that the Fermi level lies in the band, and its size is rough", "VASP supplied the band edges' small steps from the k-mesh to the true extrema, and the spin–orbit shift", "the comparison with measurements above has no II–VI crystal; in a separate one, electron barriers on ZnS, ZnTe and CdTe were nearly 0.4 eV too low"], "caution": "Some of these results are doubtful; see the notes after them.", "electron_barrier_eV": 1.53, "hole_barrier_eV": 0.88, "hse06_band_gap_eV": 2.41, "interface_energy_J_per_m2": -0.12, "interface_energy_with_no_reservoir_J_per_m2": 0.6, "values_are": "means over the cells", "cells_without_a_result": 0, "barrier_standard_error_eV": 0.1, "barrier_standard_error_is": "from the 0.14 eV by which such a contact's cells usually scatter", "chemical_potentials_against_the_elements_eV": {"Be": -0.47, "Te": -0.47, "Y": -1.0, "Sn": -0.33}, "cells": [{"contact_face": "(110)", "contact_strains_percent": [4.4, 4.4], "area_angstrom2": 68.0, "formula": "Be36Sn25Te41Y13", "electron_barrier_eV": 1.51, "hole_barrier_eV": 0.9, "interface_energy_J_per_m2": -0.22, "k_mesh": [4, 4, 1], "largest_force_eV_per_angstrom": 0.086, "relaxation_settled": true, "thickest_mixed_layer_angstrom": 2.3, "contact_atoms": 38, "contact_atoms_over_3.6_angstrom_from_the_semiconductors": 29, "structure_from_the_learned_potential": {"lattice_angstrom": [[4.002, 5.66, 0.0], [-8.005, 5.66, 0.0], [5.369, -1.757, 42.728]], "species": ["Sn", "Sn", "Y", "Y", "Sn", "Sn", "Sn", "Sn", "Y", "Y", "Sn", "Y", "Te", "Te", "Te", "Te", "Be", "Te", "Be", "Be", "Be", "Be", "Be", "Te", "Te", "Te", "Te", "Te", "Te", "Be", "Be", "Be", "Te", "Te", "Te", "Be", "Be", "Be", "Te", "Te", "Te", "Be", "Be", "Be", "Te", "Te", "Te", "Be", "Be", "Be", "Te", "Te", "Te", "Be", "Be", "Be", "Te", "Te", "Te", "Be", "Be", "Be", "Te", "Te", "Te", "Be", "Be", "Be", "Te", "Te", "Te", "Be", "Be", "Be", "Be", "Be", "Be", "Te", "Te", "Te", "Te", "Be", "Te", "Te", "Be", "Y", "Be", "Te", "Te", "Y", "Sn", "Te", "Sn", "Y", "Y", "Sn", "Sn", "Sn", "Sn", "Y", "Y", "Sn", "Sn", "Sn", "Sn", "Sn", "Sn", "Sn", "Sn", "Y", "Y", "Sn", "Sn", "Sn", "Sn"], "cartesian_positions_angstrom": [[1.199, 6.042, -16.938], [-2.285, 8.544, -16.356], [-0.797, 3.266, -17.138], [-4.005, 5.631, -16.166], [-7.311, 5.694, -15.523], [-5.473, 8.451, -15.37], [-3.198, 2.75, -14.973], [-1.143, 5.578, -14.764], [1.952, 5.644, -13.896], [-1.792, 8.228, -13.151], [-0.19, 2.895, -13.916], [-6.168, 6.63, -12.738], [-3.835, 4.808, -12.341], [-4.081, 9.93, -11.987], [-1.951, 7.146, -10.11], [2.013, 7.11, -10.197], [-3.99, 5.744, -10.014], [-6.044, 7.088, -9.839], [-4.057, 11.299, -9.91], [0.053, 5.999, -9.549], [-2.036, 2.777, -8.075], [-1.978, 8.51, -8.015], [-5.999, 8.549, -7.908], [-3.98, 4.253, -8.056], [-0.024, 4.216, -7.998], [-3.997, 9.883, -7.964], [-2.001, 7.075, -6.004], [-6.004, 7.075, -6.004], [-2.001, 1.415, -6.004], [-4.002, 5.66, -6.004], [-8.005, 5.66, -6.004], [0.0, 5.66, -6.004], [-4.002, 4.245, -4.002], [-4.002, 9.905, -4.002], [0.0, 4.245, -4.002], [-2.001, 8.49, -4.002], [-6.004, 8.49, -4.002], [-2.001, 2.83, -4.002], [-2.001, 7.075, -2.001], [-6.004, 7.075, -2.001], [-2.001, 1.415, -2.001], [-4.002, 5.66, -2.001], [-8.005, 5.66, -2.001], [0.0, 5.66, -2.001], [-4.002, 4.245, 0.0], [-4.002, 9.905, 0.0], [0.0, 4.245, 0.0], [-2.001, 8.49, 0.0], [-6.004, 8.49, 0.0], [-2.001, 2.83, 0.0], [-2.001, 7.075, 2.001], [-6.004, 7.075, 2.001], [-2.001, 1.415, 2.001], [-4.002, 5.66, 2.001], [-8.005, 5.66, 2.001], [0.0, 5.66, 2.001], [-4.002, 4.245, 4.002], [-4.002, 9.905, 4.002], [0.0, 4.245, 4.002], [-2.001, 8.49, 4.002], [-6.004, 8.49, 4.002], [-2.001, 2.83, 4.002], [-2.001, 7.075, 6.004], [-6.004, 7.075, 6.004], [-2.001, 1.415, 6.004], [-4.002, 5.66, 6.004], [-8.005, 5.66, 6.004], [0.0, 5.66, 6.004], [0.008, 4.21, 7.968], [-4.009, 4.249, 8.02], [-4.006, 9.916, 8.022], [-2.013, 2.835, 7.988], [-1.995, 8.505, 8.0], [-5.997, 8.484, 7.999], [-4.016, 5.666, 10.01], [-0.01, 5.626, 9.92], [-4.034, 11.354, 10.007], [-1.987, 7.048, 9.985], [1.966, 7.095, 10.005], [-6.019, 7.088, 10.04], [-3.955, 9.867, 11.969], [-1.965, 2.834, 12.015], [-3.894, 4.528, 12.193], [-0.017, 4.308, 12.01], [-6.023, 8.488, 12.054], [-1.069, 7.228, 12.926], [-6.043, 4.774, 13.399], [-2.249, 1.571, 14.059], [-6.288, 7.228, 14.205], [2.886, 4.446, 14.853], [-1.436, 5.066, 15.202], [-2.208, 8.932, 15.298], [0.942, 5.424, 17.109], [-4.635, 5.793, 16.459], [-0.726, 2.448, 16.675], [4.208, 5.321, 17.874], [2.278, 2.749, 18.023], [-1.947, 5.318, 18.169], [0.274, 8.229, 18.08], [-2.742, 8.238, 19.318], [0.563, 4.562, 20.219], [-4.984, 5.361, 19.522], [-1.147, 1.747, 19.759], [-0.093, 7.638, 21.096], [3.674, 4.581, 21.186], [-2.39, 4.63, 21.265], [1.8, 1.897, 21.292], [-3.24, 7.412, 22.432], [0.435, 4.312, 23.417], [-5.405, 4.679, 22.62], [-1.468, 1.342, 22.985], [-2.475, 4.187, 24.388], [1.532, 1.478, 24.458], [-0.384, 7.106, 24.427], [3.712, 4.325, 24.36]]}, "structure_relaxed_in_r2scan": {"lattice_angstrom": [[4.002, 5.66, 0.0], [-8.005, 5.66, 0.0], [5.028, -1.074, 42.947]], "species": ["Sn", "Sn", "Y", "Y", "Sn", "Sn", "Sn", "Sn", "Y", "Y", "Sn", "Y", "Te", "Te", "Te", "Te", "Be", "Te", "Be", "Be", "Be", "Be", "Be", "Te", "Te", "Te", "Te", "Te", "Te", "Be", "Be", "Be", "Te", "Te", "Te", "Be", "Be", "Be", "Te", "Te", "Te", "Be", "Be", "Be", "Te", "Te", "Te", "Be", "Be", "Be", "Te", "Te", "Te", "Be", "Be", "Be", "Te", "Te", "Te", "Be", "Be", "Be", "Te", "Te", "Te", "Be", "Be", "Be", "Te", "Te", "Te", "Be", "Be", "Be", "Be", "Be", "Be", "Te", "Te", "Te", "Te", "Be", "Te", "Te", "Be", "Y", "Be", "Te", "Te", "Y", "Sn", "Te", "Sn", "Y", "Y", "Sn", "Sn", "Sn", "Sn", "Y", "Y", "Sn", "Sn", "Sn", "Sn", "Sn", "Sn", "Sn", "Sn", "Y", "Y", "Sn", "Sn", "Sn", "Sn"], "cartesian_positions_angstrom": [[1.673, 5.917, -16.784], [-2.068, 8.585, -16.793], [-0.318, 3.02, -16.854], [-3.883, 5.746, -16.563], [-7.296, 5.408, -15.375], [-5.287, 8.492, -15.173], [-3.076, 2.967, -15.084], [-1.049, 5.661, -14.91], [2.002, 5.961, -13.681], [-2.039, 8.443, -13.536], [-0.063, 3.241, -13.51], [-6.141, 6.618, -12.736], [-3.927, 4.682, -12.278], [-4.121, 10.018, -11.89], [-2.004, 7.145, -10.18], [1.983, 7.106, -10.144], [-4.012, 5.705, -10.017], [-6.043, 7.096, -9.827], [-4.055, 11.34, -9.844], [-0.021, 5.995, -9.593], [-2.052, 2.811, -8.055], [-1.992, 8.472, -8.065], [-6.008, 8.551, -7.92], [-4.007, 4.249, -8.038], [-0.038, 4.231, -8.0], [-3.999, 9.881, -7.942], [-2.001, 7.075, -6.004], [-6.004, 7.075, -6.004], [-2.001, 1.415, -6.004], [-4.002, 5.66, -6.004], [-8.005, 5.66, -6.004], [0.0, 5.66, -6.004], [-4.002, 4.245, -4.002], [-4.002, 9.905, -4.002], [0.0, 4.245, -4.002], [-2.001, 8.49, -4.002], [-6.004, 8.49, -4.002], [-2.001, 2.83, -4.002], [-2.001, 7.075, -2.001], [-6.004, 7.075, -2.001], [-2.001, 1.415, -2.001], [-4.002, 5.66, -2.001], [-8.005, 5.66, -2.001], [0.0, 5.66, -2.001], [-4.002, 4.245, 0.0], [-4.002, 9.905, 0.0], [0.0, 4.245, 0.0], [-2.001, 8.49, 0.0], [-6.004, 8.49, 0.0], [-2.001, 2.83, 0.0], [-2.001, 7.075, 2.001], [-6.004, 7.075, 2.001], [-2.001, 1.415, 2.001], [-4.002, 5.66, 2.001], [-8.005, 5.66, 2.001], [0.0, 5.66, 2.001], [-4.002, 4.245, 4.002], [-4.002, 9.905, 4.002], [0.0, 4.245, 4.002], [-2.001, 8.49, 4.002], [-6.004, 8.49, 4.002], [-2.001, 2.83, 4.002], [-2.001, 7.075, 6.004], [-6.004, 7.075, 6.004], [-2.001, 1.415, 6.004], [-4.002, 5.66, 6.004], [-8.005, 5.66, 6.004], [0.0, 5.66, 6.004], [0.013, 4.204, 7.952], [-4.005, 4.236, 7.992], [-3.992, 9.9, 8.012], [-2.007, 2.824, 7.984], [-1.985, 8.483, 8.018], [-5.99, 8.477, 8.005], [-3.992, 5.636, 9.983], [-0.007, 5.586, 9.917], [-4.016, 11.333, 10.005], [-1.973, 7.021, 10.005], [1.978, 7.059, 9.965], [-5.996, 7.069, 10.028], [-3.933, 9.855, 11.965], [-1.955, 2.803, 11.953], [-3.883, 4.422, 12.097], [-0.009, 4.245, 11.97], [-5.997, 8.467, 12.034], [-1.105, 7.06, 13.025], [-5.96, 4.75, 13.372], [-2.188, 1.426, 13.938], [-6.179, 7.152, 14.161], [3.023, 4.354, 14.893], [-1.968, 4.981, 15.282], [-2.107, 8.959, 15.303], [0.644, 5.307, 16.731], [-4.821, 5.771, 16.657], [-1.096, 2.356, 16.66], [4.01, 5.275, 18.026], [2.074, 2.819, 17.968], [-1.991, 5.61, 18.218], [0.005, 8.021, 18.29], [-3.18, 8.098, 19.849], [0.612, 4.68, 20.086], [-5.163, 5.09, 19.779], [-1.28, 1.877, 19.789], [-0.079, 7.638, 21.357], [3.848, 5.029, 21.379], [-2.357, 4.899, 21.326], [1.922, 1.978, 21.393], [-3.28, 7.479, 22.955], [0.838, 4.896, 23.193], [-5.255, 4.491, 23.027], [-1.079, 2.107, 22.936], [-2.218, 4.651, 24.629], [1.79, 1.898, 24.596], [-0.248, 7.406, 24.728], [3.812, 4.761, 24.581]]}}, {"contact_face": "(110)", "contact_strains_percent": [-1.6, -1.6], "area_angstrom2": 90.6, "formula": "Be51Sn37Te56Y17", "electron_barrier_eV": 1.55, "hole_barrier_eV": 0.86, "interface_energy_J_per_m2": -0.02, "k_mesh": [4, 2, 1], "largest_force_eV_per_angstrom": 0.083, "relaxation_settled": true, "thickest_mixed_layer_angstrom": 0.5, "contact_atoms": 54, "contact_atoms_over_3.6_angstrom_from_the_semiconductors": 40, "structure_from_the_learned_potential": {"lattice_angstrom": [[8.005, 0.0, 0.0], [0.0, 11.32, 0.0], [2.325, -1.547, 43.74]], "species": ["Sn", "Sn", "Sn", "Sn", "Sn", "Sn", "Y", "Sn", "Sn", "Be", "Y", "Y", "Y", "Te", "Te", "Te", "Te", "Te", "Te", "Te", "Te", "Be", "Be", "Be", "Be", "Be", "Be", "Be", "Be", "Te", "Te", "Te", "Te", "Te", "Te", "Te", "Te", "Be", "Be", "Be", "Be", "Te", "Te", "Te", "Te", "Be", "Be", "Be", "Be", "Te", "Te", "Te", "Te", "Be", "Be", "Be", "Be", "Te", "Te", "Te", "Te", "Be", "Be", "Be", "Be", "Te", "Te", "Te", "Te", "Be", "Be", "Be", "Be", "Te", "Te", "Te", "Te", "Be", "Be", "Be", "Be", "Te", "Te", "Te", "Te", "Be", "Be", "Be", "Be", "Te", "Te", "Te", "Te", "Be", "Be", "Be", "Be", "Be", "Be", "Be", "Te", "Te", "Te", "Be", "Te", "Be", "Te", "Be", "Te", "Te", "Be", "Te", "Be", "Be", "Te", "Te", "Be", "Te", "Y", "Te", "Sn", "Sn", "Y", "Y", "Y", "Sn", "Sn", "Sn", "Sn", "Sn", "Sn", "Sn", "Sn", "Sn", "Y", "Y", "Y", "Sn", "Sn", "Sn", "Sn", "Sn", "Sn", "Sn", "Sn", "Sn", "Y", "Y", "Y", "Sn", "Sn", "Sn", "Sn", "Sn", "Sn", "Sn", "Sn", "Sn", "Y", "Y", "Y"], "cartesian_positions_angstrom": [[1.074, 9.488, -15.709], [3.431, 11.445, -15.648], [3.25, 5.363, -15.519], [5.973, 7.849, -15.31], [6.367, 1.768, -15.362], [1.75, 2.713, -14.893], [6.383, 4.836, -14.458], [1.04, 6.8, -14.228], [5.98, 10.401, -13.773], [2.147, 4.558, -13.156], [4.044, 1.611, -12.828], [3.799, 7.277, -12.739], [8.011, 1.5, -12.572], [3.613, 10.116, -12.006], [0.167, 9.875, -11.996], [4.277, 4.451, -11.976], [0.065, 4.413, -11.94], [5.981, 7.189, -10.085], [5.982, 1.39, -10.1], [2.004, 1.462, -10.074], [2.064, 7.08, -10.035], [7.983, 11.22, -9.975], [7.988, 5.783, -9.949], [3.963, 11.27, -9.917], [4.084, 5.721, -9.794], [5.999, 8.485, -8.023], [6.016, 2.829, -8.014], [2.03, 8.476, -8.016], [1.972, 2.859, -8.008], [7.988, 4.266, -8.019], [0.014, 9.88, -7.979], [4.01, 9.892, -7.96], [4.01, 4.194, -7.959], [6.004, 7.075, -6.004], [6.004, 1.415, -6.004], [2.001, 7.075, -6.004], [2.001, 1.415, -6.004], [0.0, 0.0, -6.004], [0.0, 5.66, -6.004], [4.002, 0.0, -6.004], [4.002, 5.66, -6.004], [0.0, 9.905, -4.002], [0.0, 4.245, -4.002], [4.002, 9.905, -4.002], [4.002, 4.245, -4.002], [2.001, 2.83, -4.002], [2.001, 8.49, -4.002], [6.004, 2.83, -4.002], [6.004, 8.49, -4.002], [2.001, 1.415, -2.001], [2.001, 7.075, -2.001], [6.004, 1.415, -2.001], [6.004, 7.075, -2.001], [4.002, 5.66, -2.001], [4.002, 0.0, -2.001], [0.0, 5.66, -2.001], [0.0, 0.0, -2.001], [4.002, 4.245, 0.0], [4.002, 9.905, 0.0], [0.0, 4.245, 0.0], [0.0, 9.905, 0.0], [6.004, 8.49, 0.0], [6.004, 2.83, 0.0], [2.001, 8.49, 0.0], [2.001, 2.83, 0.0], [6.004, 7.075, 2.001], [6.004, 1.415, 2.001], [2.001, 7.075, 2.001], [2.001, 1.415, 2.001], [0.0, 0.0, 2.001], [0.0, 5.66, 2.001], [4.002, 0.0, 2.001], [4.002, 5.66, 2.001], [0.0, 9.905, 4.002], [0.0, 4.245, 4.002], [4.002, 9.905, 4.002], [4.002, 4.245, 4.002], [2.001, 2.83, 4.002], [2.001, 8.49, 4.002], [6.004, 2.83, 4.002], [6.004, 8.49, 4.002], [2.001, 1.415, 6.004], [2.001, 7.075, 6.004], [6.004, 1.415, 6.004], [6.004, 7.075, 6.004], [4.002, 5.66, 6.004], [4.002, 0.0, 6.004], [0.0, 5.66, 6.004], [0.0, 0.0, 6.004], [8.003, 4.223, 7.99], [4.0, 4.224, 7.996], [7.995, 9.917, 7.998], [4.004, 9.923, 8.039], [5.99, 8.504, 7.978], [2.003, 8.513, 7.976], [2.004, 2.814, 8.005], [5.996, 2.809, 8.043], [-0.013, 5.669, 9.946], [3.988, 5.649, 9.966], [7.983, 11.354, 9.981], [5.979, 7.064, 9.954], [2.009, 7.078, 9.954], [2.01, 1.39, 10.011], [4.009, 11.289, 10.108], [5.98, 1.421, 10.115], [5.945, 8.586, 11.852], [0.009, 9.89, 11.926], [2.087, 8.578, 11.879], [-0.02, 4.154, 11.933], [3.97, 4.231, 11.997], [2.01, 2.788, 11.986], [4.026, 10.018, 12.222], [5.941, 2.806, 12.193], [0.007, 5.956, 13.402], [5.989, 7.088, 13.844], [2.009, 7.097, 13.804], [3.97, 5.694, 13.914], [1.881, 1.602, 14.12], [7.536, 11.117, 14.663], [5.818, 2.163, 14.659], [1.144, 8.902, 16.059], [3.497, 4.997, 16.289], [3.601, 11.238, 15.989], [0.662, 3.221, 16.431], [6.254, 7.082, 16.826], [6.252, 10.122, 17.536], [1.031, 6.164, 17.743], [3.503, 8.174, 17.688], [0.777, 0.354, 17.768], [6.029, 4.145, 17.92], [3.517, 2.399, 17.902], [0.881, 3.332, 19.553], [3.569, 10.758, 19.375], [6.187, 7.074, 19.892], [6.191, 1.398, 19.668], [0.812, 8.896, 19.647], [3.477, 5.369, 19.685], [0.843, 0.436, 21.151], [3.498, 8.048, 21.352], [6.169, 4.262, 21.281], [6.178, 9.859, 21.306], [0.799, 6.146, 21.387], [3.511, 2.395, 21.132], [6.195, 1.399, 22.967], [0.806, 8.949, 22.978], [3.51, 5.127, 22.936], [3.487, 10.931, 22.728], [6.087, 7.033, 23.2], [0.891, 3.251, 22.786], [6.031, 9.889, 24.687], [0.77, 6.066, 24.674], [3.469, 2.26, 24.682], [3.412, 8.074, 24.671], [6.26, 4.18, 24.722], [0.815, 0.472, 24.534], [3.384, 10.872, 26.309], [6.068, 7.044, 26.585], [0.898, 3.186, 26.203], [0.739, 9.002, 26.242], [3.468, 5.14, 26.105], [6.203, 1.361, 26.267]]}, "structure_relaxed_in_r2scan": {"lattice_angstrom": [[8.005, 0.0, 0.0], [0.0, 11.32, 0.0], [2.231, -1.555, 43.766]], "species": ["Sn", "Sn", "Sn", "Sn", "Sn", "Sn", "Y", "Sn", "Sn", "Be", "Y", "Y", "Y", "Te", "Te", "Te", "Te", "Te", "Te", "Te", "Te", "Be", "Be", "Be", "Be", "Be", "Be", "Be", "Be", "Te", "Te", "Te", "Te", "Te", "Te", "Te", "Te", "Be", "Be", "Be", "Be", "Te", "Te", "Te", "Te", "Be", "Be", "Be", "Be", "Te", "Te", "Te", "Te", "Be", "Be", "Be", "Be", "Te", "Te", "Te", "Te", "Be", "Be", "Be", "Be", "Te", "Te", "Te", "Te", "Be", "Be", "Be", "Be", "Te", "Te", "Te", "Te", "Be", "Be", "Be", "Be", "Te", "Te", "Te", "Te", "Be", "Be", "Be", "Be", "Te", "Te", "Te", "Te", "Be", "Be", "Be", "Be", "Be", "Be", "Be", "Te", "Te", "Te", "Be", "Te", "Be", "Te", "Be", "Te", "Te", "Be", "Te", "Be", "Be", "Te", "Te", "Be", "Te", "Y", "Te", "Sn", "Sn", "Y", "Y", "Y", "Sn", "Sn", "Sn", "Sn", "Sn", "Sn", "Sn", "Sn", "Sn", "Y", "Y", "Y", "Sn", "Sn", "Sn", "Sn", "Sn", "Sn", "Sn", "Sn", "Sn", "Y", "Y", "Y", "Sn", "Sn", "Sn", "Sn", "Sn", "Sn", "Sn", "Sn", "Sn", "Y", "Y", "Y"], "cartesian_positions_angstrom": [[1.159, 9.478, -15.682], [3.424, 11.487, -15.612], [3.408, 5.369, -15.604], [6.023, 7.876, -15.321], [6.374, 1.763, -15.353], [1.709, 2.774, -14.959], [6.449, 4.852, -14.442], [1.115, 6.747, -14.355], [5.925, 10.404, -13.804], [2.074, 4.617, -13.124], [3.953, 1.607, -12.834], [3.816, 7.279, -12.786], [7.978, 1.492, -12.602], [3.618, 10.106, -11.96], [0.13, 9.877, -12.03], [4.231, 4.455, -11.977], [0.048, 4.358, -11.868], [5.974, 7.172, -10.077], [5.97, 1.401, -10.092], [1.996, 1.456, -10.052], [2.046, 7.081, -10.03], [7.973, 11.225, -9.994], [7.985, 5.779, -9.919], [3.967, 11.286, -9.892], [4.06, 5.72, -9.806], [5.997, 8.479, -8.031], [6.012, 2.825, -8.022], [2.023, 8.473, -8.027], [1.975, 2.856, -8.013], [7.987, 4.262, -7.996], [0.006, 9.886, -7.992], [4.005, 9.89, -7.953], [4.007, 4.204, -7.96], [6.004, 7.075, -6.004], [6.004, 1.415, -6.004], [2.001, 7.075, -6.004], [2.001, 1.415, -6.004], [0.0, 0.0, -6.004], [0.0, 5.66, -6.004], [4.002, 0.0, -6.004], [4.002, 5.66, -6.004], [0.0, 9.905, -4.002], [0.0, 4.245, -4.002], [4.002, 9.905, -4.002], [4.002, 4.245, -4.002], [2.001, 2.83, -4.002], [2.001, 8.49, -4.002], [6.004, 2.83, -4.002], [6.004, 8.49, -4.002], [2.001, 1.415, -2.001], [2.001, 7.075, -2.001], [6.004, 1.415, -2.001], [6.004, 7.075, -2.001], [4.002, 5.66, -2.001], [4.002, 0.0, -2.001], [0.0, 5.66, -2.001], [0.0, 0.0, -2.001], [4.002, 4.245, 0.0], [4.002, 9.905, 0.0], [0.0, 4.245, 0.0], [0.0, 9.905, 0.0], [6.004, 8.49, 0.0], [6.004, 2.83, 0.0], [2.001, 8.49, 0.0], [2.001, 2.83, 0.0], [6.004, 7.075, 2.001], [6.004, 1.415, 2.001], [2.001, 7.075, 2.001], [2.001, 1.415, 2.001], [0.0, 0.0, 2.001], [0.0, 5.66, 2.001], [4.002, 0.0, 2.001], [4.002, 5.66, 2.001], [0.0, 9.905, 4.002], [0.0, 4.245, 4.002], [4.002, 9.905, 4.002], [4.002, 4.245, 4.002], [2.001, 2.83, 4.002], [2.001, 8.49, 4.002], [6.004, 2.83, 4.002], [6.004, 8.49, 4.002], [2.001, 1.415, 6.004], [2.001, 7.075, 6.004], [6.004, 1.415, 6.004], [6.004, 7.075, 6.004], [4.002, 5.66, 6.004], [4.002, 0.0, 6.004], [0.0, 5.66, 6.004], [0.0, 0.0, 6.004], [7.998, 4.222, 7.988], [3.998, 4.226, 7.997], [7.996, 9.917, 8.0], [4.004, 9.922, 8.023], [5.993, 8.503, 7.978], [2.005, 8.51, 7.973], [2.002, 2.811, 8.014], [5.992, 2.805, 8.046], [-0.011, 5.668, 9.942], [3.987, 5.645, 9.979], [7.984, 11.343, 10.002], [5.982, 7.062, 9.944], [2.002, 7.075, 9.934], [2.003, 1.392, 10.015], [4.008, 11.288, 10.089], [5.983, 1.417, 10.1], [5.948, 8.575, 11.841], [-0.006, 9.893, 11.954], [2.066, 8.576, 11.848], [-0.029, 4.162, 11.929], [3.967, 4.23, 12.0], [2.007, 2.798, 11.998], [4.015, 9.989, 12.15], [5.939, 2.8, 12.19], [-0.006, 5.967, 13.395], [5.966, 7.083, 13.818], [2.005, 7.098, 13.755], [3.956, 5.693, 13.925], [1.941, 1.604, 14.131], [7.636, 11.115, 14.738], [5.862, 2.113, 14.611], [1.218, 8.862, 16.078], [3.512, 5.053, 16.344], [3.649, 11.266, 16.071], [0.643, 3.218, 16.405], [6.297, 7.14, 16.795], [6.284, 10.143, 17.616], [1.056, 6.169, 17.773], [3.538, 8.158, 17.764], [0.82, 0.382, 17.848], [6.043, 4.207, 17.99], [3.509, 2.477, 17.902], [0.898, 3.333, 19.499], [3.545, 10.771, 19.39], [6.19, 7.114, 19.884], [6.151, 1.422, 19.642], [0.834, 8.845, 19.673], [3.478, 5.461, 19.745], [0.834, 0.432, 21.09], [3.519, 8.093, 21.417], [6.154, 4.248, 21.271], [6.186, 9.879, 21.31], [0.766, 6.148, 21.404], [3.485, 2.435, 21.075], [6.22, 1.41, 22.973], [0.78, 8.95, 23.038], [3.485, 5.144, 22.968], [3.492, 10.97, 22.673], [6.089, 6.978, 23.216], [0.896, 3.239, 22.691], [6.032, 9.876, 24.71], [0.765, 6.007, 24.665], [3.477, 2.282, 24.634], [3.414, 8.084, 24.659], [6.264, 4.106, 24.707], [0.784, 0.457, 24.549], [3.346, 10.899, 26.288], [6.024, 7.076, 26.597], [0.886, 3.173, 26.207], [0.778, 8.913, 26.349], [3.468, 5.165, 26.118], [6.211, 1.29, 26.336]]}}], "notes_on_the_results": {"notes": ["in cells 1 and 2 the two interfaces together are rich in the semiconductor's anions, as the search could choose among a face's endings and add atoms; a real contact with fewer to draw on could have another barrier", "in 1 of its 2 cells the two crystals have mixed, so the interface isn't abrupt: the barrier there is that of the mixed layer found, and not of the contact's own crystal and face, and the interface energy includes the heat of that reaction, as far as this thin cell and short search let it go", "the search could add or remove atoms at the chemical potentials given, as if from a reservoir, and the interface energy includes what that gained; had the two crystals been their only source, with pure elements left over, the same cells would give 0.60 J/m², or less if those elements reacted in turn"]}, "run_times": ["structure search with the learned potential PET-MAD, 2 runs (115 to 161 atoms): 489 to 650 s each on 16 vCPUs (AMD EPYC).", "r²SCAN relaxation in our DFT code, 2 runs (115 to 161 atoms): 260 to 305 s each on 16 vCPUs (AMD EPYC).", "r²SCAN single point in our DFT code (115 atoms): 592 s on 16 vCPUs (AMD EPYC).", "r²SCAN single point in our DFT code (161 atoms): 231 s on 16 vCPUs (AMD EPYC)."]}